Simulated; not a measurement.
{"formula": "Sr2BiPoO6", "space_group": "P2_1/c", "property": "relaxed structure and formation energy", "method": {"name": "r²SCAN", "program": "dft", "known_error": "On oxides and halides in our tests, it missed measured formation enthalpies by 0.07 eV per atom and volumes by 1% on average."}, "notes": ["A learned potential took the relaxation's first steps, and DFT finished it. No distortion of lower symmetry was looked for, except any that an order of spins or orbitals brings, so the crystal may be unstable against one.", "The values with spin–orbit coupling rest on a further run, with no atom moved. All the others leave it out. In our tests on four compounds of Pb, formation energies lay 0.12 eV per atom below measured enthalpies on average without the coupling, and 0.03 below with it.", "The hull is built from a list of measured and predicted phases of these elements, in the same method. Most of those were relaxed by a learned potential and then loosely by DFT, which in a few left the potential's cell as it was.", "Without spin–orbit coupling, which lowers free atoms of Tl, Pb, Bi and Po, the cohesive energy is too high.", "The density takes Po's mass number as 209.", "The states at the Fermi level are averaged over about 0.1 eV.", "A label such as O1 counts that element's sites, in the structure's order.", "Rough estimates, from structures that learned potentials relaxed, put some other structures of this formula higher, and DFT didn't calculate them.", "Nearly all the compounds of Po from which the hull is built are copies of like elements' compounds, so a missing competing phase is likelier than usual.", "Polonium has no stable isotope, so this crystal is radioactive."], "values": {"formation_energy_eV_per_atom": -1.962, "energy_above_hull_meV_per_atom": 22, "cohesive_energy_eV_per_atom": 4.47, "band_gap_eV": 0.0, "states_at_fermi_level_per_eV_per_atom": 0.15, "unenhanced_sommerfeld_coefficient_mJ_per_K2_per_mol_of_atoms": 0.36, "density_g_per_cm3": 7.29, "volume_Å3_per_atom": 15.7, "magnetic_order": "none", "formation_energy_with_spin_orbit_eV_per_atom": -1.843, "band_gap_with_spin_orbit_eV": 0.0, "states_at_fermi_level_with_spin_orbit_per_eV_per_atom": 0.16, "dimensions_of_bonding": 3, "is_polar": false, "nearest_neighbours_Å": {"Po–O": 2.19, "Bi–O": 2.27, "Sr–O": 2.51}, "neighbours": {"Sr": "8 O at 2.51 to 3.06 Å [1 more O at 3.56 Å]", "Bi": "6 O (4 at 2.27 and 2 at 2.28 Å) [BiO₆ octahedron]", "Po": "6 O (2 at 2.19 and 4 at 2.20 Å) [PoO₆ octahedron]", "O1": "1 Po at 2.19 Å, 1 Bi at 2.27 Å and 3 Sr (1 at 2.54, 1 at 2.83 and 1 at 3.04 Å)", "O2": "1 Po at 2.20 Å, 1 Bi at 2.27 Å and 3 Sr (1 at 2.54, 1 at 2.82 and 1 at 3.06 Å)", "O3": "1 Po at 2.20 Å, 1 Bi at 2.28 Å and 2 Sr at 2.51 and 2.61 Å"}, "shortest_distances_of_other_pairs_Å": {"Sr–Bi": 3.5, "Sr–Po": 3.5}, "lowest_mixture_of_other_formulas": [{"formula": "Sr3Po4O11", "space_group": "P-1", "share_of_atoms": 0.321, "formation_energy_eV_per_atom": -1.828, "structure_is_by_analogy": true}, {"formula": "Sr3PoO6", "space_group": "P-1", "share_of_atoms": 0.286, "formation_energy_eV_per_atom": -2.329, "structure_is_by_analogy": true}, {"formula": "SrBi2O4", "space_group": "C2/m", "share_of_atoms": 0.275, "formation_energy_eV_per_atom": -1.855, "structure_is_from": "the Materials Project"}, {"formula": "Sr2Bi2O7", "space_group": "Imma", "share_of_atoms": 0.118, "formation_energy_eV_per_atom": -1.875, "structure_is_by_analogy": true}], "energy_above_that_mixture_meV_per_atom": 22}, "structure": {"cell": {"a": 5.963, "b": 6.166, "c": 10.413, "beta": 124.9}, "sites": [["Sr", "4e", 0.2357, 0.0506, 0.7496], ["Bi", "2a", 0, 0, 0], ["Po", "2d", 0.5, 0, 0.5], ["O", "4e", 0.1509, 0.1987, 0.4464], ["O", "4e", 0.2486, 0.7075, 0.4439], ["O", "4e", 0.3585, 0.0416, 0.2546]], "relaxed_in": "r²SCAN", "before_relaxation": {"source": "a guess, made by putting other elements into another crystal's structure, with its cell estimated from like compounds, by learned potentials and a fit to DFT's volumes", "space_group": "P2_1/c", "cell": {"a": 5.98, "b": 6.173, "c": 10.438, "beta": 124.85}, "sites": [["Sr", "4e", 0.2334, 0.0514, 0.7476], ["Bi", "2a", 0, 0, 0], ["Po", "2d", 0.5, 0, 0.5], ["O", "4e", 0.1559, 0.1938, 0.4474], ["O", "4e", 0.2484, 0.7128, 0.4391], ["O", "4e", 0.3674, 0.0466, 0.2598]]}}, "notes_on_the_results": {"notes": ["Through its 8 O, Sr shares faces with 1 Bi and 1 Po, edges with 4 Sr, 2 Bi and 2 Po, and corners with 6 Sr, 1 Bi and 1 Po. Through its 6 O, Bi shares faces with 2 Sr, edges with 4 Sr, and corners with 2 Sr and 6 Po. Through its 6 O, Po shares faces with 2 Sr, edges with 4 Sr, and corners with 2 Sr and 6 Bi.", "The formation energy is relative to fcc Sr (ferromagnetic in r²SCAN, unlike the real metal; the moments lower that metal by about 8 meV per Sr atom), rhombohedral Bi, simple cubic Po and O₂ molecules.", "The relaxed crystal is itself among the listed phases, one built by analogy with a form of Sr₂CeBiO₆.", "No moments survive from a start with parallel spins.", "Its electrons could fill whole bands, but these overlap the next by at least 1.82 eV."]}, "run_times": {"relaxation_and_ground_state": ["The learned potential PET-MAD, first guess at the structure, which DFT may not use (20 atoms): 10 s on 4 vCPUs (Intel Xeon).", "r²SCAN single point, 2 runs (20 atoms): 10 s (75 k-points, light settings) and 35 s (36 k-points, spin-polarised) on 4 vCPUs (AMD EPYC).", "r²SCAN single point, 2 runs (20 atoms): 13 s (294 k-points) and 14 s (75 k-points, spin-polarised, light settings) on 16 vCPUs.", "r²SCAN relaxation (20 atoms, 120 k-points, 8 steps): 66 s on 16 vCPUs (AMD EPYC).", "r²SCAN single point with band energies (20 atoms, 150 k-points, bands at 209 k-points): 29 s on 16 vCPUs (AMD EPYC).", "r²SCAN single point with density of states (20 atoms, 75 k-points, 600-point k-mesh for the density of states): 18 s on 16 vCPUs (AMD EPYC).", "r²SCAN+SOC single point with density of states (20 atoms, 75 k-points, 600-point k-mesh for the density of states): 5.0 min on 16 vCPUs (AMD EPYC).", "Together these used 2.0 vCPU-hours."]}}